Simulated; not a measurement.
{"formula": "Sc4Zr3O12", "space_group": "P1", "property": "elastic stiffness", "method": {"name": "r²SCAN, from the stresses under strains of about 1% with the atoms relaxed, at 0 K", "program": "dft", "known_error": "In our tests of r²SCAN on semiconductors and insulators without moments, the bulk modulus was typically 6% from the measured one (167 crystals), and the shear modulus 4%, mostly too high (57)."}, "notes": ["The constants are the independent ones, in Voigt's notation, with x along a and y in the plane of a and b.", "The first three moduli are a polycrystal's, as Hill's means of Reuss's and Voigt's bounds, and they give the sound speeds and the Debye temperature. The hydrostatic bulk modulus is a single crystal's, in the limit of zero pressure. The minimum conductivity is Cahill's estimate of what vibrations alone would carry in the same solid fully disordered, at high temperature, and isn't the crystal's.", "An elastically stable crystal can still have unstable vibrations.", "The remaining notes are on the crystal's structure and ground state.", "The gap in r²SCAN is typically 20 to 30% too narrow, by our tests."], "values": {"bulk_modulus_GPa": 193, "shear_modulus_GPa": 80.5, "young_modulus_GPa": 212, "poisson_ratio": 0.32, "elastically_stable": true, "elastic_constants_GPa": {"C11": 272, "C12": 153, "C13": 156, "C22": 285, "C23": 141, "C33": 284, "C44": 93.4, "C55": 105, "C66": 97.5, "C14": -17.3, "C15": 7.4, "C16": -6.3, "C24": -6.9, "C25": -13.8, "C26": 23.7, "C34": 21.0, "C35": 1.1, "C36": -19.7, "C45": -8.4, "C46": -0.8, "C56": 0.2}, "density_g_per_cm3": 4.81, "hydrostatic_bulk_modulus_GPa": 193, "bulk_modulus_bounds_GPa": [193, 193], "shear_modulus_bounds_GPa": [75.9, 85.2], "universal_anisotropy_index": 0.61, "bulk_over_shear_modulus": 2.4, "young_moduli_along_x_y_z_GPa": [154, 170, 165], "linear_compressibilities_along_x_y_z_per_TPa": [1.72, 1.74, 1.71], "longitudinal_sound_speed_km_per_s": 7.91, "transverse_sound_speed_km_per_s": 4.09, "mean_sound_speed_km_per_s": 4.58, "debye_temperature_K": 600, "minimum_lattice_thermal_conductivity_W_per_m_K": 1.7}, "structure": {"cell": {"a": 6.148, "b": 6.172, "c": 12.327, "alpha": 99.58, "beta": 99.46, "gamma": 99.53}, "sites": [["Sc", "1a", 0, 0, 0], ["Sc", "1a", -0.0036, 1.0004, 0.4964], ["Sc", "1a", 0.2786, 0.214, 0.3143], ["Sc", "1a", 0.4565, 0.7519, 0.9606], ["Sc", "1a", 0.5304, 0.2878, 0.0876], ["Sc", "1a", 0.5275, 0.2788, 0.5841], ["Sc", "1a", 0.7449, 0.9214, 0.7268], ["Sc", "1a", 0.816, 0.4629, 0.3524], ["Zr", "1a", 0.1322, 0.5998, 0.6533], ["Zr", "1a", 0.1349, 0.6007, 0.1558], ["Zr", "1a", 0.2754, 0.2128, 0.8136], ["Zr", "1a", 0.4465, 0.7428, 0.4632], ["Zr", "1a", 0.7478, 0.9195, 0.2256], ["Zr", "1a", 0.8236, 0.4719, 0.8517], ["O", "1a", 0.0364, 0.6647, 0.9961], ["O", "1a", 0.0547, 0.667, 0.4943], ["O", "1a", 0.0765, 0.9292, 0.2027], ["O", "1a", 0.08, 0.9204, 0.7092], ["O", "1a", 0.1988, 0.286, 0.1084], ["O", "1a", 0.1977, 0.2773, 0.617], ["O", "1a", 0.2158, 0.5406, 0.8192], ["O", "1a", 0.2352, 0.5471, 0.3163], ["O", "1a", 0.3167, 0.0249, 0.4445], ["O", "1a", 0.3166, 0.0271, 0.9418], ["O", "1a", 0.4545, 0.7101, 0.1262], ["O", "1a", 0.4558, 0.7009, 0.6283], ["O", "1a", 0.5606, 0.1808, 0.2462], ["O", "1a", 0.5592, 0.1841, 0.7476], ["O", "1a", 0.559, 0.4283, 0.4488], ["O", "1a", 0.5593, 0.4272, 0.9443], ["O", "1a", 0.707, 0.7851, 0.3674], ["O", "1a", 0.7129, 0.7837, 0.8648], ["O", "1a", 0.7196, 0.0301, 0.0673], ["O", "1a", 0.7156, 0.0203, 0.5669], ["O", "1a", 0.811, 0.5082, 0.6855], ["O", "1a", 0.81, 0.5276, 0.1884], ["O", "1a", 0.9563, 0.1883, 0.8686], ["O", "1a", 0.957, 0.1844, 0.3671]], "relaxed_in": "r²SCAN", "starting_structure": "a calculated one from the Materials Project"}, "ground_state": {"method": "r²SCAN", "program": "dft", "energy_above_hull_meV_per_atom": 20, "magnetic_order": "none"}, "run_times": {"this_property": ["r²SCAN relaxation in a fixed cell for the elastic constants, 13 runs (38 atoms, 50 k-points): from 51 s (3 steps) to 1.9 min (6 steps) on 16 vCPUs (AMD EPYC), summing to 20 min."]}}